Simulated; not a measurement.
{"formula": "C6H4CrErNO6", "space_group": "P2_12_12_1", "property": "orbital make-up of the electronic states", "method": {"name": "r²SCAN+rVV10, with Löwdin's projections of the states", "program": "our DFT code", "known_error": "In our tests on 61 crystals, our DFT code and VASP agreed within 0.05 eV on a centre and 1 point on a share nine times in ten, but another choice of orbitals often changes a share by 10 to 60% of itself, and typically moves a centre by 0.1 eV, or by 0.3 for an early metal's d and 0.7 for a metal's p."}, "notes": ["Our DFT code projects the states on free atoms' orbitals, made orthogonal by Löwdin's method, and our own script averages over energy, so counts and shares are approximate.", "A shell's centre is the mean energy of the middle 80% of its filled states, over all its element's atoms, and its marks are the means around their 10% and 90% points. Its count includes its share of the bonds, so a formally empty shell has one too.", "What a shell has below the lowest energy that is counted, as in the 2s bands of N, O and F, is left out, so its count can be short.", "Energies are from the valence-band top, and states are counted down to −12 eV. A shell may have gaps between its marks, so its centre is a mean and needn't be a level. Weight in a distant band can pull a mark far out, and the centre too.", "The shares of the highest filled and the lowest empty state are means over any states that are degenerate with them. Those within 0.3 eV can differ, since a flatter band nearby can outweigh that state.", "The rest of the states lies in shells that aren't named, such as most elements' outer s, or in no orbital, as between the atoms. Most metals' empty p shells aren't projected on, so their neighbours' counts and shares take in part of that weight.", "The d shell of Er is wide enough to take in part of the neighbours' states, so its weight in the filled states can be too high.", "The remaining notes are on the crystal's structure and ground state.", "Er is calculated as trivalent, with its 4f electrons held in the core, so their moment and levels are left out. Its PAW file is pslibrary's, regenerated with an added f projector that was set by agreement with VASP.", "The gap in r²SCAN+rVV10 is usually too narrow, but the 4f levels that are left out, above all Pr's and Tb's, can really lie inside a wide gap, and make the real one narrower still."], "values": {"filled_shells": {"N 2p": {"electrons_per_atom": 3.6, "centre_eV": -3.23, "lower_mark_eV": -8.8, "upper_mark_eV": -0.4}, "H 1s": {"electrons_per_atom": 0.7, "centre_eV": -4.99, "lower_mark_eV": -9.2, "upper_mark_eV": -2.1}, "Er 5d": {"electrons_per_atom": 1.2, "centre_eV": -3.19, "lower_mark_eV": -6.0, "upper_mark_eV": -0.8}, "Cr 3d": {"electrons_per_atom": 3.9, "centre_eV": -3.9, "lower_mark_eV": -4.7, "upper_mark_eV": -2.8}, "C 2p": {"electrons_per_atom": 2.7, "centre_eV": -4.28, "lower_mark_eV": -9.3, "upper_mark_eV": -0.4}, "O 2p": {"electrons_per_atom": 4.7, "centre_eV": -2.39, "lower_mark_eV": -5.2, "upper_mark_eV": -0.5}}, "shares_within_0.3_eV_of_the_valence_band_top_percent": {"O 2p": 46, "C 2p": 39, "N 2p": 9, "H 1s": 1, "Er 5d": 1, "the rest": 3}, "shares_within_0.3_eV_of_the_conduction_band_bottom_percent": {"Cr 3d": 55, "O 2p": 37, "Er 5d": 3, "the rest": 5}, "shares_of_the_highest_filled_state_percent": {"O 2p": 57, "C 2p": 35, "N 2p": 6, "the rest": 2}, "shares_of_the_lowest_empty_state_percent": {"Cr 3d": 57, "O 2p": 34, "Er 5d": 4, "C 2p": 1, "the rest": 5}}, "structure": {"cell": {"a": 6.54, "b": 6.908, "c": 18.844}, "sites": [["N", "4a", 0.2334, 0.0408, 0.3941], ["H", "4a", 0.0317, 0.6991, 0.1172], ["H", "4a", 0.0148, 0.1307, 0.9145], ["H", "4a", 0.1213, 0.6859, 0.9885], ["H", "4a", 0.0865, 0.162, 0.0445], ["Er", "4a", 0.1171, 0.8577, 0.7759], ["Cr", "4a", 0.1703, 0.6208, 0.2798], ["C", "4a", 0.0135, 0.1135, 0.4916], ["C", "4a", 0.0629, 0.121, 0.4203], ["C", "4a", 0.1068, 0.0353, 0.6161], ["C", "4a", 0.1433, 0.0161, 0.5379], ["C", "4a", 0.1491, 0.0639, 0.938], ["C", "4a", 0.1895, 0.0827, 0.0101], ["O", "4a", 0.0379, 0.1974, 0.6356], ["O", "4a", 0.0429, 0.1543, 0.2636], ["O", "4a", 0.1282, 0.5579, 0.3592], ["O", "4a", 0.1466, 0.8952, 0.6561], ["O", "4a", 0.1781, 0.5439, 0.7396], ["O", "4a", 0.1838, 0.1841, 0.7759]], "relaxed_in": "r²SCAN+rVV10", "starting_structure": "a measured one from the Crystallography Open Database"}, "ground_state": {"method": "r²SCAN+rVV10", "program": "our DFT code", "energy_above_hull_meV_per_atom": 270, "magnetic_order_without_4f_moments": "none"}, "run_times": {"this_property": ["Our DFT code, r²SCAN+rVV10 single point with density of states (76 atoms, 48 k-points, 216-point k-mesh for the density of states): 7.5 min on 16 vCPUs (AMD EPYC)."]}}